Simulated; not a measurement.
{"formula": "Ti2N2F", "space_group": "I4/mmm", "property": "plasma frequency and Fermi velocity", "method": {"name": "r²SCAN", "program": "The DFT code and BoltzTraP2 26.3.1", "known_error": "In our tests on 28 metals, its plasma frequencies missed the measured ones by 13% in the median and were mostly too high, most of all in the magnets Fe and FeSn, at 1.7 and 2.6 times the measured."}, "notes": ["BoltzTraP2 interpolated the bands from 335 irreducible k-points. The sums over the Fermi surface are at 300 K, without spin–orbit coupling. The plasma frequency is Drude's, unscreened. All electrons are taken to have one mean free path λ, which isn't calculated. Correlations that make electrons heavier are left out."], "structure": {"cell": {"a": 2.92, "c": 12.327}, "sites": [["Ti", "4e", 0, 0, 0.1606], ["N", "4e", 0, 0, 0.3304], ["F", "2a", 0, 0, 0]], "relaxed_in": "r²SCAN", "starting_structure": "a calculated one from the Alexandria database"}, "values": {"plasma_frequency_eV": 4.33, "rms_fermi_velocity_1e5_m_per_s": 4.43, "resistivity_times_mean_free_path_1e-16_ohm_m2": 12.5, "lowest_plasma_frequency_eV": 2.65, "highest_plasma_frequency_eV": 4.95, "resistivity_times_mean_free_path_along_best_axis_1e-16_ohm_m2": 10.4, "resistivity_times_mean_free_path_along_worst_axis_1e-16_ohm_m2": 20.8}, "ground_state": {"method": "r²SCAN", "program": "dft", "energy_above_hull_meV_per_atom": 0, "magnetic_order": "none"}, "notes_on_the_results": {"notes": ["The plasma frequency is 4.95 eV in the ab plane and 2.65 along c, with a root mean square of 4.33. On their own k-mesh, these sums have 0.38 states per eV and atom at the Fermi level.", "The resistivity times λ is 10.4 × 10⁻¹⁶ Ω m² in the ab plane and 20.8 along c, with a harmonic mean of 12.5."]}, "run_times": {"this_property": ["r²SCAN single point with band energies, 3 runs (5 atoms, 800 k-points): from 9 s (bands at 157 k-points) to 12 s (bands at 335 k-points) on 4 vCPUs (AMD EPYC), summing to 31 s.", "BoltzTraP2, band interpolation and Boltzmann transport, 2 runs (5 atoms, 2 bands): 4 s (157 irreducible k-points) and 5 s (335 irreducible k-points) on 4 vCPUs (AMD EPYC).", "Together these used 2.7 vCPU-minutes."]}}